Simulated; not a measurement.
{"formula": "TiNbCo2", "space_group": "P4/mmm", "property": "magnetic ground state among collinear orders", "method": {"name": "r²SCAN", "program": "dft", "known_error": "On metals of V to Ni other than oxides and halides in our tests, it told rightly whether a magnet has a net moment or is an antiferromagnet in 82 of 96, made strong magnets' net moments 14% too large on average, and gave moments to 13 of 22 that have no magnetic order. Its competing phases and elements may have used any of our builds. Put on one zero, their energies agreed within 0.13 meV per atom in nine of ten, but about one magnetic run in fifty ended in another state."}, "notes": ["The moments are spins alone, and a site's is that within a sphere whose radius is about 0.4 of its atom's shortest bond.", "The polarisation is averaged over about 0.1 eV.", "Moments that are too large can reverse the polarisation's sign, as they do in iron.", "r²SCAN puts the magnetic metals Cr, Fe and Co too low in energy beside many of their compounds, so one that has been made can seem unstable, most of all where that element is among its competing phases.", "In our tests r²SCAN made most magnetic metals' net moments too large, a few by over half. A weak moment can be several times too large, and even a large one may not be real."], "caution": "Some of these results are doubtful; see the notes after them.", "values": {"magnetic_order": "ferromagnetic", "kind_of_order_is_decided_in_this_method": true, "net_moment_μB_per_formula_unit": 2.92, "magnetisation_T": 0.61, "site_moments_μB": {"Ti": -0.22, "Nb": 0.26, "Co": 1.57}, "spin_polarisation_at_fermi_level_percent": 64, "list_of_orders": [{"order": "parallel spins", "energy_meV_per_magnetic_atom": 0}, {"order": "spins opposed in all of the Co–Co pairs at 2.91 Å, none at 3.03 Å and none at 3.18 Å", "energy_meV_per_magnetic_atom": 14.4}, {"order": "spins opposed in none of the Co–Co pairs at 2.91 Å, 1/4 at 3.03 Å and none at 3.18 Å", "energy_meV_per_magnetic_atom": 31}, {"order": "spins opposed in none of the Co–Co pairs at 2.91 Å, half at 3.03 Å and all at 3.18 Å", "energy_meV_per_magnetic_atom": 59}]}, "structure": {"cell": {"a": 3.032, "c": 6.087}, "sites": [["Ti", "1a", 0, 0, 0], ["Nb", "1b", 0, 0, 0.5], ["Co", "2h", 0.5, 0.5, 0.2388]], "relaxed_in": "r²SCAN", "starting_structure": "a calculated one from the Alexandria database"}, "ground_state": {"method": "r²SCAN", "program": "dft", "energy_above_hull_meV_per_atom": 8}, "notes_on_the_results": {"notes": ["By their coarse meshes of k-points, the list's energies can be several meV off.", "This is the lowest state found from 19 collinear starts. The list's distances and energies, per Co, are from rougher runs with fewer k-points, on the structure relaxed from parallel spins. With the two compared states relaxed and with the full k-points, the best other state lies 7.8 meV per Co higher. The best other state turns over less often than the simplest orders do, as with two layers up and two down, or unevenly, as with one spin in four. Against parallel spins, the lowest of the simplest lies at +72 meV per Co with the full k-points. The list leaves out further states, from +64 up.", "The best other state, which lay at +14.4 meV per Co in the rougher runs, has relaxed into a structure that differs from the ground state's by a strain of up to 1.5% and shifts of up to 0.02 Å. A start with parallel spins that is relaxed from there reaches no clearly lower form."]}}